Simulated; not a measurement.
{"formula": "BaPd2SnSb", "space_group": "P4/nmm", "property": "Mössbauer parameters", "of": {"nucleus": "121Sb"}, "method": {"name": "r²SCAN", "program": "dft", "known_error": "In our tests its isomer shifts missed 16 measured ones by 0.5 mm/s on average, and its quadrupole couplings missed 83 measured ones of various elements, three of them Sb's, by 10% in the median."}, "notes": ["The parameters are for atoms at rest. Velocities are for the γ ray of 37.13 keV. The coupling is eQVzz, for the ground level's tabulated quadrupole moment Q of −543 mb (Stone, IAEA, INDC(NDS)-0833, 2021).", "The isomer shift is against InSb, from the density at the nucleus by a straight line that is fitted to the measured shifts of 16 sites. In our tests that line put InSb itself at +0.47 mm/s, and not at zero. How well it ranks similar crystals hasn't been tested.", "Spin–orbit coupling is left out, which can move the gradients at and beside Sn and Sb. In our tests it moved some heavy elements' by next to nothing, and Bi's in Bi₂Se₃ by over half."], "values": {"sites": {"Sb": {"isomer_shift_mm_per_s": 0.93, "quadrupole_coupling_mm_per_s": -2.69, "Vzz_1e21_V_per_m2": 6.13, "asymmetry": 0, "Vzz_axis": "along c (towards a neighbouring Pd)"}}}, "structure": {"origin_choice": 2, "cell": {"a": 4.712, "c": 10.969}, "sites": [["Ba", "2c", 0.25, 0.25, 0.2434], ["Pd", "2a", 0.75, 0.25, 0], ["Pd", "2c", 0.25, 0.25, 0.6275], ["Sn", "2b", 0.75, 0.25, 0.5], ["Sb", "2c", 0.25, 0.25, 0.8767]], "relaxed_in": "r²SCAN", "starting_structure": "a calculated one from the Open Quantum Materials Database"}, "ground_state": {"method": "r²SCAN", "program": "dft", "energy_above_hull_meV_per_atom": 0, "magnetic_order": "none"}, "notes_on_the_results": {"notes": ["By Löwdin's projections, Sb's valence shell holds 1.54 s and 3.50 p electrons, of which the p orbital along the axis of Vzz holds 1.13 electrons, and the two across it 1.19 each on average. These counts move charge from anions to cations, so they compare only between sites with like neighbours, and to about 0.03 electron. In our tests an imbalance of under 0.2 electron followed the gradient poorly. In a few test crystals an s electron was worth about −19 mm/s of shift, and a p electron +1."]}, "run_times": {"this_property": ["r²SCAN single point with electric field gradients, 2 runs (10 atoms): 9 s (768 k-points) and 21 s (1,620 k-points) on 16 vCPUs (AMD EPYC).", "r²SCAN single point (10 atoms, 384 k-points): 30 s on 4 vCPUs (AMD EPYC).", "Together these used 10 vCPU-minutes."]}}